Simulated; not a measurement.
{"film": "amorphous In–Ga–Zn oxide (In:Ga:Zn = 4:2:3)", "defect": "an oxygen vacancy", "method": "Plane-wave PAW DFT in VASP 6.6.1, with the potentials In_d, Ga_d_GW, Zn, O and H, at 450 eV, in a periodic amorphous cell of about 72 metal atoms, made self-consistent at the one k-point (¼, ¼, ¼). Each run begins with a rough one in PBEsol, which in a charged cell gives a BRMIX warning, as it starts from neutral atoms. Every run is a single point at a structure that r²SCAN relaxed in our DFT code, in a cell that a learned potential had quenched. A defect's structure is a minimum from a search about one site. It needn't be the lowest there, nor its charge the stable one. The cell has one defect for about 100 O, and a uniform background cancels any charge. Its O are matched to the perfect film's by the least movement, which also names any vacant site, and a distance from the defect is from the nearest of that site and its H. r²SCAN and LAK are meta-GGAs, and HSE06 is a screened hybrid. A shift is a core electron's binding energy, as XPS sees it, less its element's mean in the perfect cell. An initial-state shift has no hole, and is that of the depth of r²SCAN's 1s level, for the metals too. A shift with the hole comes from the cost in total energy of taking an electron from one atom's O 1s, In 3d, Ga 2p or Zn 2p shell and out of the cell, while the valence electrons relax, without spin, and the atoms and the other core electrons are held. That cost less the 1s level's depth is set against its mean over eight O, or two atoms of that metal, drawn at random from the perfect cell, and the difference is added to the initial-state shift. A defect's cell is aligned with the perfect one on the levels of the half of the atoms that lie furthest from the defect. The atoms described are any hydroxyl's O, the nearest metal to any H on metal and, where electrons are trapped, the nearby metal or pair of metals whose spheres gain most s electrons in r²SCAN. Beside an H, those must also match the metals that hold the electrons in our DFT code. If that leaves no O or no metal, the most changed one is added, which is that within 4 Å whose 1s level the defect moves most, up or down. In, Ga and Zn count as bonded to O within 2.65, 2.35 and 2.5 Å, and to H within 2.45, 2.2 and 2.25, and H to O within 1.3.", "film's_making": "The film is modelled by 6 cubic, periodic and stoichiometric cells of 168 atoms, with no surface and no hydrogen of their own. A learned potential cooled each from a melt, at 10 K/ps from 1,900 to 700 K, at no pressure. 2 more of this film's cells were dropped for beginning to crystallise. r²SCAN relaxed the cells to zero pressure, though a cube keeps a shear stress of about 1 GPa, and aged them: it put a vacancy (neutral, and +2) or a proton at each O, or a hydride beside each metal atom, relaxed, undid that and relaxed again, and kept any form that was over 0.04 eV lower with no O–O or metal–metal bond. A wider search can still find lower ones. A sputtered or ALD film isn't made so, and its structure may differ.", "known_errors": "An initial-state shift can have the wrong sign beside a defect: in our first 450 or so defects, r²SCAN's hole added 0.4 to 1.0 eV at a hydroxyl, and took 0.3 to 1.0 eV from a metal with trapped electrons, 0.2 ± 0.1 from a hydride's metal and 0.1 ± 0.2 from an O beside a vacancy. Beside a charged defect that was alone, with no free carriers, the shifts would be roughly 0.2 eV higher for each positive charge and lower for each negative one, which can be 100% of them, and that isn't added. The few drawn atoms leave the zero of the shifts with a hole unsure by about 0.04 eV, or 8% of a shift of 0.5 eV. In five defects' cells, a cutoff of 600 eV or four k-points moved r²SCAN's shifts by at most 0.01 eV, or 2% of their mean size. Between gases, such shifts were within about 5% of those of PySCF with all electrons, though each metal had only two or three gases. No larger cell was tried, and no second code has repeated a film.", "lab_check": "Against hydroxyls' measured O 1s shifts in eight crystalline hydroxides and oxyhydroxides, r²SCAN's were 14% (0.16 eV) off on average, mostly too small, which passes our bar of 25%. LAK's and HSE06's were 12% off. In amorphous InGaZnO₄, ZnGa₂O₄ and ZnAl₂O₄, seven separations of O 1s from a metal's line, less the same in that metal's own oxide, were 92% (0.23 eV) off in r²SCAN, which misses that bar, though the sources themselves scatter by 0.1 to 0.3 eV. The shifts of metal–metal bonds in GaSe and InSe had the right sign and were 33% too small, but are too few for a test. No shift at a vacancy or a hydride was checked.", "series": "XPS shifts: oxygen vacancies in amorphous In–Ga–Zn oxide (In:Ga:Zn = 4:2:3)", "cell": {"name": "cell 6, site 152", "atoms_with_no_defect": "In32 Ga16 Zn24 O96", "side_Å": 13.03, "film's_density_g/cm³": 6.04}, "charge": "0", "metals_about_the_vacant_site_in_the_perfect_film": "InGaZn2", "atoms_within_4_Å_of_the_defect_or_described_below,_by_their_numbers_in_this_cell,_xyz_in_Å": "the vacant site: 0.00 0.00 0.00; Ga 45: 0.15 -0.96 -1.13; Zn 59: -1.24 1.04 -0.58; Zn 56: -0.08 -1.48 1.49; In 26: 1.44 1.60 1.07; O 77: 0.25 0.43 2.46; O 140: -0.58 2.39 0.71; O 153: -0.60 -2.60 -0.20; O 146: 1.85 -1.49 -1.56; O 88: 1.89 -1.56 1.63; O 110: 2.31 1.70 -0.76; O 122: -0.95 -1.25 -2.65; O 141: -2.93 0.36 -1.17; Zn 70: 2.97 -1.75 0.03; O 98: -1.31 1.90 -2.74; O 139: -3.26 -0.67 1.64; In 1: -1.18 1.82 3.04; O 126: -1.11 -2.45 2.77; O 158: 3.10 0.90 2.23", "about_this_form": ["In r²SCAN this form's highest filled level lies 0.3 to 0.7 eV under the conduction edge. "], "atoms": [{"line": "O 1s of atom 77", "is": "the most changed O within 4 Å", "neighbours_(and_how_many_O_each_metal_has)": "In at 2.08 Å (5 O), Zn at 2.17 Å (4 O), In at 2.17 Å (5 O), In at 2.23 Å (6 O)", "from_the_defect_Å": 2.51, "in_the_perfect_film": "In at 2.06 Å (5 O), In at 2.17 Å (6 O), Zn at 2.17 Å (5 O), In at 2.18 Å (6 O)", "moved_from_there_Å": 0.24, "initial-state_shift_in_r²SCAN_eV": 0.38, "of_which_the_change_from_the_perfect_film_eV": 0.35, "shift_with_the_hole_eV": {"r²SCAN": 0.03, "LAK": 0.01, "HSE06": 0.03}}, {"line": "Ga 2p of atom 45", "is": "a metal with a share of the trapped electrons", "neighbours": "O at 1.84, 1.90 and 2.02 Å; nearest metal Zn at 2.50 Å", "from_the_defect_Å": 1.49, "in_the_perfect_film": "O at 1.79, 1.82, 1.84 and 1.89 Å; nearest metal Zn at 2.81 Å", "moved_from_there_Å": 0.38, "s_electrons_gained_in_r²SCAN": 0.11, "initial-state_shift_in_r²SCAN_eV": 0.13, "of_which_the_change_from_the_perfect_film_eV": 0.17, "shift_with_the_hole_eV": {"r²SCAN": -0.45, "LAK": -0.47, "HSE06": -0.52}}, {"line": "Zn 2p of atom 59", "is": "a metal with a share of the trapped electrons", "neighbours": "O at 1.91, 1.98 and 2.33 Å; nearest metal Ga at 2.50 Å", "from_the_defect_Å": 1.72, "in_the_perfect_film": "O at 1.87, 1.96, 1.97 and 2.35 Å; nearest metal In at 3.12 Å", "moved_from_there_Å": 0.32, "s_electrons_gained_in_r²SCAN": 0.05, "initial-state_shift_in_r²SCAN_eV": 0.93, "of_which_the_change_from_the_perfect_film_eV": 0.41, "shift_with_the_hole_eV": {"r²SCAN": 0.4, "LAK": 0.36, "HSE06": 0.37}}], "other_atoms_within_4_Å": {"columns": "the atom (and its neighbours), its distance from the defect in Å, its initial-state shift in r²SCAN, and the change in that from the perfect film, in eV", "rows": ["Zn 56 (4 O, was 5 O) 2.10 0.29 0.43", "In 26 (5 O, was 6 O) 2.40 0.23 0.30", "O 140 (In3Zn) 2.56 0.67 0.16", "O 153 (InGa2Zn) 2.67 0.10 0.09", "O 146 (InGaZn) 2.85 0.07 -0.20", "O 88 (InZn3) 2.94 -0.29 0.12", "O 110 (In2Zn) 2.97 -0.09 0.23", "O 122 (In2GaZn) 3.08 0.07 -0.13", "O 141 (In2Zn) 3.17 -0.47 -0.12", "Zn 70 (4 O) 3.45 -0.31 -0.06", "O 98 (In3Zn) 3.58 0.31 -0.02", "O 139 (In2Ga) 3.71 -0.28 -0.08", "In 1 (5 O) 3.74 0.26 0.15", "O 126 (In2Zn) 3.86 -0.39 -0.10", "O 158 (In4) 3.93 -0.36 0.11"]}, "initial-state_shifts_in_r²SCAN_of_the_cell's_95_O": {"mean_change_from_the_perfect_film_of_the_12_within_4_Å_eV": 0.03, "greatest_eV": {"here": 0.75, "at_the_same_sites_in_the_perfect_film": 0.78}, "number_over_+0.8_eV": {"here": 0, "at_the_same_sites_in_the_perfect_film": 0}}, "mean_seconds_for_one_hole_on_16_vCPUs,_with_the_last_two_starting_from_r²SCAN's_orbitals": {"the start in PBEsol": 300, "r²SCAN": 530, "LAK": 695, "HSE06": 3201}, "run_times": ["r²SCAN ground state, with core levels and field gradients, in VASP, 2 runs (167 to 168 atoms): 496 to 868 s each on 16 vCPUs (AMD EPYC).", "single points with a core hole in r²SCAN, then LAK, then HSE06, in VASP, 3 runs (167 atoms): 3,670 to 6,691 s each on 16 vCPUs (AMD EPYC).", "LAK ground state, with core levels and field gradients, in VASP (167 atoms): 1,176 s on 16 vCPUs (AMD EPYC).", "HSE06 ground state, with core levels and field gradients, in VASP (167 atoms): 3,158 s on 16 vCPUs (Intel Xeon)."]}